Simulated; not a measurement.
{"formula": "Ta2Co3Rh3", "space_group": "Pmmm", "property": "plasma frequency and Fermi velocity", "method": {"name": "r²SCAN", "program": "The DFT code and BoltzTraP2 26.3.1", "known_error": "In our tests on 28 metals, its plasma frequencies missed the measured ones by 13% in the median and were mostly too high, most of all in the magnets Fe and FeSn, at 1.7 and 2.6 times the measured."}, "notes": ["BoltzTraP2 interpolated the bands from 322 irreducible k-points. The sums over the Fermi surface are at 300 K, without spin–orbit coupling. The plasma frequency is Drude's, unscreened. All electrons are taken to have one mean free path λ, which isn't calculated. Correlations that make electrons heavier are left out.", "These are the figures of the magnetic order that is given, and can change much with that order.", "The remaining notes are on the crystal's structure and ground state.", "r²SCAN puts the magnetic metals Cr, Fe and Co too low in energy beside many of their compounds, so one that has been made can seem unstable, most of all where that element is among its competing phases.", "r²SCAN can give a metal moments that are too large, or that the real one lacks, and can choose the wrong order."], "values": {"plasma_frequency_eV": 3.92, "rms_fermi_velocity_1e5_m_per_s": 3.83, "resistivity_times_mean_free_path_1e-16_ohm_m2": 13.8, "lowest_plasma_frequency_eV": 3.17, "highest_plasma_frequency_eV": 4.27, "resistivity_times_mean_free_path_along_best_axis_1e-16_ohm_m2": 11.4, "resistivity_times_mean_free_path_along_worst_axis_1e-16_ohm_m2": 20.9, "spin_polarisation_of_current_percent": -29}, "structure": {"cell": {"a": 3.708, "b": 3.769, "c": 7.68}, "sites": [["Ta", "2q", 0, 0, 0.2434], ["Co", "1b", 0.5, 0, 0], ["Co", "1e", 0, 0.5, 0], ["Co", "1g", 0, 0.5, 0.5], ["Rh", "1d", 0.5, 0, 0.5], ["Rh", "2t", 0.5, 0.5, 0.2421]], "relaxed_in": "r²SCAN", "starting_structure": "a calculated one from the Alexandria database"}, "ground_state": {"method": "r²SCAN", "program": "dft", "energy_above_hull_meV_per_atom": 20, "magnetic_order": "ferromagnetic"}, "notes_on_the_results": {"notes": ["The plasma frequency is 4.27 eV along a, 4.22 along b and 3.17 along c, with a root mean square of 3.92.", "The resistivity times λ is 11.4 × 10⁻¹⁶ Ω m² along a, 12.2 along b and 20.9 along c, with a harmonic mean of 13.8.", "The mean plasma frequency is 2.33 eV for the majority spin and 3.15 eV for the minority spin, which add in squares. In these sums the two spins have 0.07 and 0.47 states per eV and atom, with root-mean-square velocities of 6.39 and 3.29 × 10⁵ m/s. With one relaxation time, the current's spin polarisation is 29%, in favour of the minority spin."]}, "run_times": {"this_property": ["r²SCAN single point with band energies, 3 runs (8 atoms, 800 k-points, spin-polarised): from 17 s (bands at 125 k-points) to 33 s (bands at 320 k-points) on 16 vCPUs (AMD EPYC), summing to 78 s.", "BoltzTraP2, band interpolation and Boltzmann transport, 2 runs (8 atoms): 9 s (18 bands, 125 irreducible k-points) and 12 s (19 bands, 322 irreducible k-points) on 4 vCPUs (AMD EPYC).", "Together these used 22 vCPU-minutes."]}}